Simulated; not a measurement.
{"formula": "SmAu2Al2", "space_group": "P4/nmm", "property": "Bader charges", "method": {"name": "r²SCAN, with Bader's analysis of the density", "program": "our DFT code", "known_error": "In our tests on ten compounds of lanthanides with 4f in the core, our DFT code's charge on the lanthanide was 0.03 to 0.08 e higher than VASP's, and no other element's differed by more."}, "notes": ["Sites are numbered by element in the order of the structure's list, and are given only where an element's atoms differ by 0.05 e or more.", "A Bader charge is not an oxidation state: in a salt it's usually smaller, and in an alloy it also counts how the atoms share the space.", "Our own script averages the atoms' charges, and gives any maximum of the density on a bond between two like atoms of a non-metal or metalloid to those atoms.", "Electrons between the atoms, as in an electride, count as an atom's unless the density has a maximum there.", "The values leave out spin–orbit coupling.", "The remaining notes are on the crystal's structure and ground state.", "Sm is calculated as trivalent, with its 4f electrons held in the core, so their moment and levels are left out. Its PAW file is pslibrary's, regenerated with an added f projector that was set by agreement with VASP.", "The ground state's values with spin–orbit coupling are our DFT code's without it, plus the changes that VASP finds in r²SCAN, since our DFT code can't add it with our PAW files that hold 4f electrons in the core."], "values": {"mean_charges_e": {"Sm": 1.63, "Au": -2.49, "Al": 1.67}, "charges_of_unlike_sites_e": {"Au1": -1.86, "Au2": -3.11}, "mean_basin_volumes_Å3": {"Sm": 19.4, "Au": 31.4, "Al": 8.4}}, "structure": {"origin_choice": 2, "cell": {"a": 4.357, "c": 10.449}, "sites": [["Sm", "2c", 0.25, 0.25, 0.2492], ["Au", "2a", 0.75, 0.25, 0], ["Au", "2c", 0.25, 0.25, 0.6316], ["Al", "2b", 0.75, 0.25, 0.5], ["Al", "2c", 0.25, 0.25, 0.8688]], "relaxed_in": "r²SCAN", "starting_structure": "a calculated one from the Materials Project"}, "ground_state": {"method": "r²SCAN", "program": "our DFT code", "energy_above_hull_meV_per_atom": 0, "magnetic_order_without_4f_moments": "none"}, "run_times": {"this_property": ["Our DFT code, r²SCAN single point with Bader charges (10 atoms, 432 k-points): 34 s on 4 vCPUs (AMD EPYC)."]}}